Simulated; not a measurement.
{"formula": "BaNdInO4", "space_group": "P2_1/c", "property": "lattice thermal conductivity", "of": {"temperature_K": 300}, "method": {"name": "the phonons' Boltzmann equation with three-phonon, four-phonon and isotope scattering, and wave-like tunnelling between branches, on forces from r²SCAN", "program": "Our DFT code, phono3py 4.13 and FourPhonon 1.3, with our own scripts for the force constants", "known_error": "In our test of r²SCAN near 300 K on 7 crystals with such strongly damped phonons, it was typically a factor of 1.4 from the measured value, and mostly too low."}, "notes": ["The conductivity is a mean over directions, for the perfect lattice as it is at 0 K, whether or not that survives to this temperature.", "The force constants were fitted to the forces in 70 randomly displaced supercells, with Born charges found by perturbation theory in our DFT code with r²SCAN.", "The strongest bonds set the cubic forces' share, which says little of a loosely held atom.", "The carriers' medians are weighted by the heat that each mode carries, and that of the free path needn't be the product of the other two. These medians follow whichever modes still carry the heat, so more scattering can raise them.", "Branches are counted from the lowest at each wavevector.", "The phonons' mesh has 225 wavevectors, and a listed mode's share of the heat is that of all its equivalent wavevectors together. The modes nearest Γ also stand for the longer waves that the mesh misses, so their shares, and those of the lowest frequencies, depend on the mesh. The four-phonon rates are sampled at random, so the lifetime and share of a mode that is scattered mostly that way can be far off.", "Tunnelling between branches is in the conductivity, and is left out of the shares of the heat and of the medians.", "The 4f levels of Nd, which scatter phonons and hold heat in a real crystal, are left out.", "An element's sites are numbered in the order in which the structure lists them.", "Wavevectors q are in the reciprocal axes of the conventional cell.", "Our tests of these vibrations against measurement had no crystal with a partly filled 4f shell in the core.", "The remaining notes are on the crystal's structure and ground state.", "Nd is calculated as trivalent, with its 4f electrons held in the core, so their moment and levels are left out. Its PAW file is pslibrary's, regenerated with an added f projector that was set by agreement with VASP.", "The gap in r²SCAN is usually too narrow, but the 4f levels that are left out, above all Pr's and Tb's, can really lie inside a wide gap, and make the real one narrower still."], "caution": "Some of these results are doubtful; see the notes after them.", "structure": {"cell": {"a": 9.132, "b": 6.081, "c": 8.291, "beta": 103.38}, "sites": [["Ba", "4e", 0.1465, 0.2486, 0.0288], ["Nd", "4e", 0.4525, 0.7475, 0.6068], ["In", "4e", 0.1678, 0.7443, 0.2938], ["O", "4e", 0.0141, 0.0137, 0.2273], ["O", "4e", 0.1819, 0.6928, 0.0475], ["O", "4e", 0.3492, 0.0075, 0.8753], ["O", "4e", 0.3865, 0.5471, 0.831]], "relaxed_in": "r²SCAN", "starting_structure": "a measured one from the Crystallography Open Database"}, "values": {"conductivity_W_per_m_K": 2.1, "conductivity_by_axis_W_per_m_K": {"a": 2.0, "b": 2.3, "c": 1.8}, "principal_conductivities_W_per_m_K": [1.8, 2.1, 2.3], "isotopically_pure_conductivity_W_per_m_K": 2.1, "conductivity_in_100_nm_grains_W_per_m_K": 1.6, "conductivity_by_axis_within_one_100_nm_grain_W_per_m_K": {"a": 1.5, "b": 1.7, "c": 1.5}, "frequency_below_which_heat_is_carried_in_100_nm_grains_cm-1": {"50%": 47, "90%": 278}, "percent_of_heat_by_the_lowest_three_branches_in_100_nm_grains": 60, "lattice_thermal_diffusivity_mm2_per_s": 0.94, "isochoric_heat_capacity_MJ_per_m3_K": 2.21, "heat_carriers": {"median_free_path_nm": 34, "median_speed_km_per_s": 2.5, "median_lifetime_ps": 11, "percent_of_heat_capacity_that_carries_half_the_heat": 0.3}, "frequency_below_which_heat_is_carried_cm-1": {"50%": 39, "90%": 205}, "percent_of_heat_by_frequency_cm-1": {"0 to 50": 69, "50 to 100": 12, "100 to 150": 5, "150 to 200": 4, "200 to 250": 2, "250 to 300": 2, "300 to 350": 1, "350 to 400": 1, "over 400": 4}, "percent_of_heat_by_branch": {"1": 19, "2": 30, "3": 23, "4": 2, "5": 1, "6": 1, "7 to 84": 24}, "modes_that_carry_the_most_heat": [{"branch": 3, "at": "q = (0, 1/9, 0)", "equivalent_wavevectors": 2, "frequency_cm-1": 33, "speed_km_per_s": 5.2, "lifetime_ps": 33, "percent_of_heat": 6.6}, {"branch": 3, "at": "q = (1/5, 0, 0)", "equivalent_wavevectors": 2, "frequency_cm-1": 40, "speed_km_per_s": 5.2, "lifetime_ps": 23, "percent_of_heat": 6.0}, {"branch": 2, "at": "q = (1/5, 1/9, 0)", "equivalent_wavevectors": 4, "frequency_cm-1": 28, "speed_km_per_s": 2.7, "lifetime_ps": 32, "percent_of_heat": 3.8}, {"branch": 2, "at": "q = (1/5, 0, 0)", "equivalent_wavevectors": 2, "frequency_cm-1": 22, "speed_km_per_s": 2.8, "lifetime_ps": 46, "percent_of_heat": 3.7}, {"branch": 3, "at": "q = (1/5, 1/9, 0)", "equivalent_wavevectors": 4, "frequency_cm-1": 47, "speed_km_per_s": 4.5, "lifetime_ps": 11, "percent_of_heat": 3.5}, {"branch": 2, "at": "q = (0, 1/9, 1/5)", "equivalent_wavevectors": 4, "frequency_cm-1": 30, "speed_km_per_s": 2.8, "lifetime_ps": 26, "percent_of_heat": 3.5}, {"branch": 2, "at": "q = (1/5, 1/9, −1/5)", "equivalent_wavevectors": 4, "frequency_cm-1": 32, "speed_km_per_s": 2.8, "lifetime_ps": 26, "percent_of_heat": 3.3}, {"branch": 2, "at": "q = (0, 1/9, 0)", "equivalent_wavevectors": 2, "frequency_cm-1": 16, "speed_km_per_s": 2.5, "lifetime_ps": 66, "percent_of_heat": 3.1}], "heat_capacity_weighted_anharmonic_linewidth_percent_of_frequency": 4.6, "cubic_forces_at_classical_thermal_displacements_percent_of_harmonic": 17, "four_phonon_percent_of_heat_carrying_phonons_scattering": 15, "tunnelling_percent_of_conductivity": 25}, "ground_state": {"method": "r²SCAN", "program": "our DFT code", "energy_above_hull_meV_per_atom": 0, "magnetic_order_without_4f_moments": "none"}, "notes_on_the_results": {"notes": ["The direction of the lowest principal value lies 21° from c.", "The conductivity would be 15% higher without four-phonon scattering, and unchanged in the relaxation-time approximation.", "Our own correction for the longest sound waves, which phono3py's mesh samples poorly, gives 15% of the conductivity.", "The grains' walls are taken to scatter every phonon. The conductivity in grains includes 0.52 W/(m K) of tunnelling, which was calculated again with the walls' scattering added to the modes' widths. The values by axis within one grain include tunnelling.", "Tunnelling isn't calculated again for the mean values without four-phonon scattering and with one isotope of each element, but is held at 0.52 W/(m K).", "By the fitted force constants, the lowest optical mode at Γ is 56 cm⁻¹, with 36% of its kinetic energy on O (14% on O3 and 12% on O4), 33% on Ba and 30% on Nd; and the lowest mode of the waves that double the cell, at q = (1/2, 0, 0), is 37 cm⁻¹, moving the atoms mostly along b, with 49% of its kinetic energy on Ba, 39% on In and 12% on O. Under 40 cm⁻¹ the fit can be off by tens of cm⁻¹, and can hide a weak instability. A mode can be low because its atoms are heavy, so these shares needn't show which atom is held most loosely.", "At 300 K its phonons are strongly damped. Heat then also shifts their frequencies, which is left out, and can change the value by a third or more.", "A separate calculation of its harmonic spectrum, by frozen waves, found no imaginary mode at its own wavevectors."]}, "run_times": {"this_property": ["Drawing of randomly displaced supercells: 3 s on 4 vCPUs (AMD EPYC).", "Our DFT code, r²SCAN single point, 72 runs: from 13 s (112 atoms, 2 k-points) to 45 s (140 atoms, 4 k-points) on 16 vCPUs (AMD EPYC), summing to 27 min.", "Our DFT code, r²SCAN single point, 2 runs (84 atoms, 2 k-points): 25 to 26 s each on 4 vCPUs (AMD EPYC).", "Our DFT code, r²SCAN DFPT permittivity and Born charges with their ground state (28 atoms, 24 k-points, 96-point k-mesh for the field's response in a reduced basis): 1.9 min on one H100 GPU.", "phono3py and FourPhonon, phonon Boltzmann transport with three-phonon scattering and randomly sampled four-phonon processes, after a fit of force constants to given forces (28 atoms, 225 three-phonon q-points): 10 min on 16 vCPUs (AMD EPYC).", "Together these used 10 vCPU-hours and 1.9 min of an H100."]}}